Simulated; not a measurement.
{"formula": "NaPt2Se3", "space_group": "P6_3mc", "property": "electronic permittivity and Born charges", "method": {"name": "HSE06 perturbation theory, with the ions held, on the structure from r²SCAN", "program": "dft", "known_error": "In our tests of HSE06 on 19 crystals without moments, the electronic permittivity was typically 2% from the measured one, and at worst 35% too low."}, "notes": ["The structure's stability wasn't tested in HSE06.", "The values leave out spin–orbit coupling.", "The remaining notes are on the crystal's structure and ground state.", "The gap in r²SCAN is typically 20 to 30% too narrow, by our tests.", "With spin–orbit coupling a gap in r²SCAN is usually too narrow, so it needn't be nearer the real one than the gap without."], "caution": "Some of these results are doubtful; see the notes after them.", "values": {"electronic_permittivity": null, "refractive_index": null, "principal_refractive_indices": null, "birefringence": null, "reflectance_below_the_gap": null, "electronic_polarisability_Å3_per_formula_unit": null, "electronic_permittivity_tensor": null, "born_charges_e": null}, "structure": {"cell": {"a": 7.418, "c": 11.555}, "sites": [["Na", "2a", 0, 0, 0], ["Na", "2b", "1/3", "2/3", 0.1216], ["Pt", "2b", "1/3", "2/3", 0.8066], ["Pt", "6c", 0.1659, 0.8341, 0.314], ["Se", "6c", 0.16, 0.84, 0.7034], ["Se", "6c", 0.4988, 0.5012, 0.4194]], "relaxed_in": "r²SCAN", "starting_structure": "a calculated one from the Materials Project"}, "ground_state": {"method": "r²SCAN", "program": "dft", "energy_above_hull_meV_per_atom": 0, "magnetic_order": "none"}, "notes_on_the_results": {"notes": ["Those differ slightly, which adds to the error of any difference between the runs, and can by itself fail a check.", "The numbers that follow are only as calculated, and are too unsure to count as results. The response to a field didn't converge with the k-points of our usual mesh, and no finer one was run.", "Electronic permittivity ε∞, with the ions held: 11.25 in the plane of a and b and 5.09 along c, with a mean of 9.20. Well below the gap and above the vibrations, the mean gives a refractive index of 3.033, and the birefringence is 1.098, with the lower index for a field along c.", "Born charges in e, as means over directions: Na1 +1.50 (principal values +1.39, +1.39 and +1.73), Na2 +1.40 (principal values +1.25, +1.25 and +1.70), Pt1 +1.85 (principal values −0.38, +2.97 and +2.97), Pt2 +0.18 (principal values −1.31, +0.37 and +1.47), Se1 −0.96 (principal values −1.75, −0.91 and −0.23), Se2 −0.80 (principal values −1.25, −0.93 and −0.22).", "Where the gap without exact exchange is narrow or closed, as it is here, HSE06's electronic permittivity can be far off.", "The remaining notes are on the crystal's structure and ground state.", "The ground state's band edges weren't searched for again with spin–orbit coupling, so its gap with that may be too wide."]}, "run_times": {"this_property": ["HSE06 single point (24 atoms, 18 k-points): 92 s on 16 vCPUs (Intel Xeon).", "HSE06 DFPT permittivity and Born charges with their ground state (24 atoms, 18 k-points): 19 min on 32 vCPUs (Intel Xeon).", "r²SCAN DFPT permittivity and Born charges with their ground state (24 atoms, 18 k-points): 4.1 min on 16 vCPUs (Intel Xeon).", "r²SCAN DFPT permittivity and Born charges with their ground state (24 atoms, 75 k-points, further k-points of its own for the field's response): 3.5 min on 4 vCPUs (AMD EPYC 9R45).", "Together these used 12 vCPU-hours."]}}